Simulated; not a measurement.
{"formula": "Pt7Ga3", "space_group": "C2/m", "property": "Bader charges", "method": {"name": "r²SCAN, with Bader's analysis of the density", "program": "our DFT code", "known_error": "In our tests on over 100 crystals, our DFT code's and VASP's mean charges of an element differed by 0.01 e in the median, and by about 0.3 e at most, in perchlorates, where our DFT code's match a calculation with all the electrons."}, "notes": ["Sites are numbered by element in the order of the structure's list, and are given only where an element's atoms differ by 0.05 e or more.", "A Bader charge is not an oxidation state: in a salt it's usually smaller, and in an alloy it also counts how the atoms share the space.", "Our own script averages the atoms' charges, and gives any maximum of the density on a bond between two like atoms of a non-metal or metalloid to those atoms.", "Electrons between the atoms, as in an electride, count as an atom's unless the density has a maximum there.", "The values leave out spin–orbit coupling."], "structure": {"cell": {"a": 13.791, "b": 4.086, "c": 5.492, "beta": 104.76}, "sites": [["Pt", "2a", 0, 0, 0], ["Pt", "4i", 0.2062, 0, 0.635], ["Pt", "4i", 0.3746, 0, 0.1122], ["Pt", "4i", 0.4197, 0, 0.6429], ["Ga", "2c", 0, 0, 0.5], ["Ga", "4i", 0.1926, 0, 0.1582]], "relaxed_in": "r²SCAN", "starting_structure": "a calculated one from the Alexandria database"}, "values": {"mean_charges_e": {"Pt": -0.42, "Ga": 0.97}, "charges_of_unlike_sites_e": {"Pt1": -0.43, "Pt2": -0.48, "Pt3": -0.41, "Pt4": -0.35}, "mean_basin_volumes_Å3": {"Pt": 17.1, "Ga": 9.9}}, "ground_state": {"method": "r²SCAN", "program": "our DFT code", "energy_above_hull_meV_per_atom": 18, "magnetic_order": "none"}, "run_times": {"this_property": ["Our DFT code, r²SCAN single point with Bader charges (10 atoms, 648 k-points): 24 s on 16 vCPUs (AMD EPYC)."]}}